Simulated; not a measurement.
{"formula": "Am3NbO6", "space_group": "P2_1/c", "property": "band gap", "method": {"name": "HSE06, without phonons or spin–orbit coupling", "program": "our DFT code", "known_error": "We have no test on such magnets, and in our tests on four magnetic dioxides of actinides HSE06 missed the measured gap by 0.3 eV on average."}, "notes": ["Whether the gap is direct is judged in the zone of the magnetic cell, which is twice as large as the crystal's primitive cell and folds its bands.", "With americium this gap may depend on the code: in our one test, of its diiodide, VASP's was 0.4 eV narrower than our DFT code's.", "HSE06 with spin–orbit coupling isn't set up here for magnets.", "Spin–orbit coupling, which is left out, splits a partly filled f shell, and may change this gap markedly.", "The remaining notes are on the crystal's structure and ground state.", "Nearly all the compounds of Am from which the hull is built are copies of like elements' compounds, so a missing competing phase is likelier than usual.", "A partly filled 5f shell has several states in r²SCAN, and a calculation can end in one that is up to 0.1 eV per atom above the lowest, with another gap and another ranking of the magnetic orders. In our tests against measurement, r²SCAN bound trivalent americium too weakly, by about 0.8 eV for each Am atom, and tetravalent by 0.4. So it can make americium divalent where it really isn't.", "The ground state's moments on americium are the spins alone, without the orbital moments that spin–orbit coupling brings. In trivalent americium, the usual kind, the orbital moment cancels the spin, so americium may really have no moment.", "r²SCAN puts the filled 5f levels of americium too high and the empty ones too low, so the real gap may be much wider than r²SCAN's, as it was by 1.5 to 2 eV in our tests of three dioxides.", "The ground state's band edges weren't searched for again with spin–orbit coupling, so its gap with that may be too wide. The ground state's two gaps alone don't show whether spin–orbit coupling has inverted the bands.", "r²SCAN can choose the wrong magnetic order, or give one to a crystal that really has none."], "values": {"band_gap_eV": 1.04, "gap_type": "indirect, but nearly direct", "least_direct_gap_eV": 1.06, "band_gap_with_spin_orbit_eV": null}, "structure": {"cell": {"a": 5.812, "b": 5.98, "c": 10.072, "beta": 124.21}, "sites": [["Am", "2a", 0, 0, 0], ["Am", "4e", 0.2713, 0.0578, 0.7497], ["Nb", "2d", 0.5, 0, 0.5], ["O", "4e", 0.1549, 0.0405, 0.2751], ["O", "4e", 0.2877, 0.6853, 0.0634], ["O", "4e", 0.3946, 0.2215, 0.0682]], "relaxed_in": "r²SCAN", "starting_structure": "a guess, made by putting other elements into another crystal's structure, with its cell estimated from like compounds, by learned potentials and a fit to DFT's volumes"}, "ground_state": {"method": "r²SCAN", "program": "our DFT code", "energy_above_hull_meV_per_atom": 11, "band_gap_eV": 0.27, "band_gap_with_spin_orbit_eV": 0.07, "magnetic_order": "antiferromagnetic"}, "run_times": {"this_property": ["Our DFT code, HSE06 single point with band energies, 2 runs (40 atoms, 12 k-points, bands at 8 k-points, spin-polarised): 31 to 50 min each on 32 vCPUs (Intel Xeon).", "Our DFT code, PBEsol+U single point, with its SCF unconverged, 2 runs (40 atoms, 9 k-points, spin-polarised): 8.4 to 20 min each on 4 vCPUs (Intel Xeon).", "Our DFT code, PBEsol+U single point (40 atoms, 9 k-points, spin-polarised): 5.9 min on 16 vCPUs (Intel Xeon).", "Our DFT code, PBEsol+U single point (40 atoms, 9 k-points, spin-polarised): 1.8 min on 4 vCPUs (Intel Xeon).", "Our DFT code, PBEsol+U search for the lowest filling of the orbitals (40 atoms, 9 k-points, spin-polarised, light settings): 4.1 min on 16 vCPUs (Intel Xeon).", "Together these used 47 vCPU-hours."]}}